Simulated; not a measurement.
{"formula": "CaMg3Si4O12", "space_group": "C2", "property": "shifts of the vibrations at Γ with pressure", "method": {"name": "harmonic modes at Γ, from force constants by perturbation theory in r²SCAN, in cells with 2% less and more volume, with the shape and atoms relaxed", "program": "The DFT code, with our own scripts for the modes and their slopes", "known_error": "In our tests on 14 insulators without moments, half of 62 measured slopes, all under 10 cm⁻¹ per GPa, were met within 0.4, and nine in ten within 1.1."}, "notes": ["A Grüneisen parameter is −d ln ν/d ln V, and a slope is that times the frequency over the bulk modulus, both at zero pressure and 0 K.", "In our tests, two codes' Grüneisen parameters differed by up to 0.15 for lines above 170 cm⁻¹, and mostly by up to 0.4 for those from 90 to 150, and none under 90 was compared. For a line near 90 cm⁻¹ that pressure softens fast, they were −5.9 and −4.4.", "Polar modes are taken at their transverse frequencies.", "The cell's angles change too, so the axes' changes needn't add up to the volume's.", "The remaining notes are on the crystal's structure and ground state.", "The gap in r²SCAN is typically 20 to 30% too narrow, by our tests."], "values": {"highest_mode_slope_cm-1_per_GPa": 6.3, "highest_mode_gruneisen_parameter": 0.56, "least_gruneisen_parameter_of_modes_from_50_cm-1": null, "modes": [{"frequency_cm-1": 119, "symmetry": "A", "allowed_in": "Raman and infrared", "gruneisen_parameter": null, "slope_cm-1_per_GPa": null, "kinetic_energy_and_motion": "O 76%, Si 23%"}, {"frequency_cm-1": 125, "symmetry": "B", "allowed_in": "Raman and infrared", "gruneisen_parameter": 1.5, "slope_cm-1_per_GPa": 2.0, "kinetic_energy_and_motion": "Ca 43%, O 32%, Si 19%"}, {"frequency_cm-1": 134, "symmetry": "B", "allowed_in": "Raman and infrared", "gruneisen_parameter": 6.9, "slope_cm-1_per_GPa": 9.8, "kinetic_energy_and_motion": "O 67%, Ca 17%"}, {"frequency_cm-1": 178, "symmetry": "B", "allowed_in": "Raman and infrared", "gruneisen_parameter": 0.65, "slope_cm-1_per_GPa": 1.2, "kinetic_energy_and_motion": "O 52%, Si 23%"}, {"frequency_cm-1": 183, "symmetry": "A", "allowed_in": "Raman and infrared", "gruneisen_parameter": 0.9, "slope_cm-1_per_GPa": 1.7, "kinetic_energy_and_motion": "O 37%, Mg 28%, Ca 17%"}, {"frequency_cm-1": 188, "symmetry": "B", "allowed_in": "Raman and infrared", "gruneisen_parameter": 0.68, "slope_cm-1_per_GPa": 1.4, "kinetic_energy_and_motion": "O 55%, Mg 29%"}, {"frequency_cm-1": 202, "symmetry": "A", "allowed_in": "Raman and infrared", "gruneisen_parameter": 0.93, "slope_cm-1_per_GPa": 2.0, "kinetic_energy_and_motion": "O 54%, Ca 19%, Si 18%"}, {"frequency_cm-1": 212, "symmetry": "B", "allowed_in": "Raman and infrared", "gruneisen_parameter": 0.36, "slope_cm-1_per_GPa": 0.8, "kinetic_energy_and_motion": "O 43%, Mg 42%"}, {"frequency_cm-1": 237, "symmetry": "B", "allowed_in": "Raman and infrared", "gruneisen_parameter": 0.93, "slope_cm-1_per_GPa": 2.3, "kinetic_energy_and_motion": "Mg 57%, O 23%"}, {"frequency_cm-1": 246, "symmetry": "A", "allowed_in": "Raman and infrared", "gruneisen_parameter": 0.53, "slope_cm-1_per_GPa": 1.4, "kinetic_energy_and_motion": "O 51%, Mg 26%, Si 23%"}, {"frequency_cm-1": 251, "symmetry": "A", "allowed_in": "Raman and infrared", "gruneisen_parameter": 1.24, "slope_cm-1_per_GPa": 3.3, "kinetic_energy_and_motion": "O 35%, Ca 32%, Si 20%"}, {"frequency_cm-1": 268, "symmetry": "A", "allowed_in": "Raman and infrared", "gruneisen_parameter": 0.55, "slope_cm-1_per_GPa": 1.6, "kinetic_energy_and_motion": "O 52%, Mg 29%, Si 19%"}, {"frequency_cm-1": 279, "symmetry": "B", "allowed_in": "Raman and infrared", "gruneisen_parameter": 0.45, "slope_cm-1_per_GPa": 1.3, "kinetic_energy_and_motion": "O 65%"}, {"frequency_cm-1": 291, "symmetry": "B", "allowed_in": "Raman and infrared", "gruneisen_parameter": 1.31, "slope_cm-1_per_GPa": 4.0, "kinetic_energy_and_motion": "O 56%, Mg 35%"}, {"frequency_cm-1": 308, "symmetry": "B", "allowed_in": "Raman and infrared", "gruneisen_parameter": 1.16, "slope_cm-1_per_GPa": 3.8, "kinetic_energy_and_motion": "O 53%, Mg 28%"}, {"frequency_cm-1": 309, "symmetry": "A", "allowed_in": "Raman and infrared", "gruneisen_parameter": 2.2, "slope_cm-1_per_GPa": 7.2, "kinetic_energy_and_motion": "Mg 49%, O 39%"}, {"frequency_cm-1": 317, "symmetry": "A", "allowed_in": "Raman and infrared", "gruneisen_parameter": 0.63, "slope_cm-1_per_GPa": 2.1, "kinetic_energy_and_motion": "O 79%"}, {"frequency_cm-1": 325, "symmetry": "B", "allowed_in": "Raman and infrared", "gruneisen_parameter": 0.99, "slope_cm-1_per_GPa": 3.4, "kinetic_energy_and_motion": "O 54%, Si 19%"}, {"frequency_cm-1": 327, "symmetry": "A", "allowed_in": "Raman and infrared", "gruneisen_parameter": 1.02, "slope_cm-1_per_GPa": 3.5, "kinetic_energy_and_motion": "O 71%, Mg 21%"}, {"frequency_cm-1": 337, "symmetry": "B", "allowed_in": "Raman and infrared", "gruneisen_parameter": 0.85, "slope_cm-1_per_GPa": 3.0, "kinetic_energy_and_motion": "Mg 54%, O 30%"}, {"frequency_cm-1": 341, "symmetry": "B", "allowed_in": "Raman and infrared", "gruneisen_parameter": 1.05, "slope_cm-1_per_GPa": 3.8, "kinetic_energy_and_motion": "O 47%, Mg 45%"}, {"frequency_cm-1": 348, "symmetry": "A", "allowed_in": "Raman and infrared", "gruneisen_parameter": 2.21, "slope_cm-1_per_GPa": 8.1, "kinetic_energy_and_motion": "Mg 53%, O 42%"}, {"frequency_cm-1": 354, "symmetry": "A", "allowed_in": "Raman and infrared", "gruneisen_parameter": 1.15, "slope_cm-1_per_GPa": 4.3, "kinetic_energy_and_motion": "O 83%"}, {"frequency_cm-1": 378, "symmetry": "B", "allowed_in": "Raman and infrared", "gruneisen_parameter": 0.51, "slope_cm-1_per_GPa": 2.0, "kinetic_energy_and_motion": "Mg 41%, O 39%, Si 19%"}, {"frequency_cm-1": 382, "symmetry": "B", "allowed_in": "Raman and infrared", "gruneisen_parameter": 1.19, "slope_cm-1_per_GPa": 4.8, "kinetic_energy_and_motion": "O 60%, Mg 31%"}, {"frequency_cm-1": 382, "symmetry": "A", "allowed_in": "Raman and infrared", "gruneisen_parameter": 0.13, "slope_cm-1_per_GPa": 0.5, "kinetic_energy_and_motion": "O 89%"}, {"frequency_cm-1": 388, "symmetry": "B", "allowed_in": "Raman and infrared", "gruneisen_parameter": 1.03, "slope_cm-1_per_GPa": 4.2, "kinetic_energy_and_motion": "O 67%"}, {"frequency_cm-1": 403, "symmetry": "A", "allowed_in": "Raman and infrared", "gruneisen_parameter": 0.79, "slope_cm-1_per_GPa": 3.4, "kinetic_energy_and_motion": "O 83%"}, {"frequency_cm-1": 433, "symmetry": "B", "allowed_in": "Raman and infrared", "gruneisen_parameter": 0.5, "slope_cm-1_per_GPa": 2.3, "kinetic_energy_and_motion": "O 68%, Mg 24%"}, {"frequency_cm-1": 438, "symmetry": "A", "allowed_in": "Raman and infrared", "gruneisen_parameter": 0.57, "slope_cm-1_per_GPa": 2.6, "kinetic_energy_and_motion": "O 58%, Si 32%"}, {"frequency_cm-1": 450, "symmetry": "B", "allowed_in": "Raman and infrared", "gruneisen_parameter": 0.77, "slope_cm-1_per_GPa": 3.7, "kinetic_energy_and_motion": "O 67%, Mg 25%"}, {"frequency_cm-1": 467, "symmetry": "A", "allowed_in": "Raman and infrared", "gruneisen_parameter": 0.57, "slope_cm-1_per_GPa": 2.8, "kinetic_energy_and_motion": "O 72%, Si 23%"}, {"frequency_cm-1": 472, "symmetry": "B", "allowed_in": "Raman and infrared", "gruneisen_parameter": 0.34, "slope_cm-1_per_GPa": 1.7, "kinetic_energy_and_motion": "O 66%, Si 22%"}, {"frequency_cm-1": 477, "symmetry": "B", "allowed_in": "Raman and infrared", "gruneisen_parameter": 0.71, "slope_cm-1_per_GPa": 3.6, "kinetic_energy_and_motion": "O 44%, Mg 38%, Si 18%"}, {"frequency_cm-1": 498, "symmetry": "A", "allowed_in": "Raman and infrared", "gruneisen_parameter": 0.63, "slope_cm-1_per_GPa": 3.3, "kinetic_energy_and_motion": "O 84%"}, {"frequency_cm-1": 514, "symmetry": "A", "allowed_in": "Raman and infrared", "gruneisen_parameter": 0.36, "slope_cm-1_per_GPa": 2.0, "kinetic_energy_and_motion": "O 74%, Si 25%"}, {"frequency_cm-1": 516, "symmetry": "B", "allowed_in": "Raman and infrared", "gruneisen_parameter": 0.53, "slope_cm-1_per_GPa": 2.9, "kinetic_energy_and_motion": "O 86%"}, {"frequency_cm-1": 525, "symmetry": "A", "allowed_in": "Raman and infrared", "gruneisen_parameter": 0.65, "slope_cm-1_per_GPa": 3.6, "kinetic_energy_and_motion": "O 91%"}, {"frequency_cm-1": 529, "symmetry": "B", "allowed_in": "Raman and infrared", "gruneisen_parameter": 0.41, "slope_cm-1_per_GPa": 2.3, "kinetic_energy_and_motion": "O 61%, Si 25%"}, {"frequency_cm-1": 546, "symmetry": "A", "allowed_in": "Raman and infrared", "gruneisen_parameter": 0.3, "slope_cm-1_per_GPa": 1.7, "kinetic_energy_and_motion": "O 68%, Si 24%"}, {"frequency_cm-1": 568, "symmetry": "B", "allowed_in": "Raman and infrared", "gruneisen_parameter": 0.54, "slope_cm-1_per_GPa": 3.3, "kinetic_energy_and_motion": "O 70%, Si 20%"}, {"frequency_cm-1": 637, "symmetry": "B", "allowed_in": "Raman and infrared", "gruneisen_parameter": 0.53, "slope_cm-1_per_GPa": 3.6, "kinetic_energy_and_motion": "O 58%, Si 35%"}, {"frequency_cm-1": 666, "symmetry": "A", "allowed_in": "Raman and infrared", "gruneisen_parameter": 0.51, "slope_cm-1_per_GPa": 3.6, "kinetic_energy_and_motion": "O 67%, Si 31%"}, {"frequency_cm-1": 710, "symmetry": "A", "allowed_in": "Raman and infrared", "gruneisen_parameter": 0.08, "slope_cm-1_per_GPa": 0.6, "kinetic_energy_and_motion": "Si 82%, O 18%; stretches Si–O"}, {"frequency_cm-1": 740, "symmetry": "B", "allowed_in": "Raman and infrared", "gruneisen_parameter": 0.38, "slope_cm-1_per_GPa": 3.0, "kinetic_energy_and_motion": "Si 79%, O 21%; stretches Si–O"}, {"frequency_cm-1": 891, "symmetry": "A", "allowed_in": "Raman and infrared", "gruneisen_parameter": 0.69, "slope_cm-1_per_GPa": 6.5, "kinetic_energy_and_motion": "O 81%, Si 19%; stretches Si–O"}, {"frequency_cm-1": 892, "symmetry": "B", "allowed_in": "Raman and infrared", "gruneisen_parameter": 0.64, "slope_cm-1_per_GPa": 6.0, "kinetic_energy_and_motion": "O 82%, Si 18%; stretches Si–O"}, {"frequency_cm-1": 901, "symmetry": "B", "allowed_in": "Raman and infrared", "gruneisen_parameter": 0.09, "slope_cm-1_per_GPa": 0.8, "kinetic_energy_and_motion": "O 78%, Si 22%; stretches Si–O"}, {"frequency_cm-1": 903, "symmetry": "A", "allowed_in": "Raman and infrared", "gruneisen_parameter": 0.08, "slope_cm-1_per_GPa": 0.7, "kinetic_energy_and_motion": "O 79%, Si 21%; stretches Si–O"}, {"frequency_cm-1": 946, "symmetry": "B", "allowed_in": "Raman and infrared", "gruneisen_parameter": 0.6, "slope_cm-1_per_GPa": 6.0, "kinetic_energy_and_motion": "O 66%, Si 34%; stretches Si–O"}, {"frequency_cm-1": 997, "symmetry": "A", "allowed_in": "Raman and infrared", "gruneisen_parameter": 0.05, "slope_cm-1_per_GPa": 0.6, "kinetic_energy_and_motion": "O 86%; stretches Si–O"}, {"frequency_cm-1": 1009, "symmetry": "A", "allowed_in": "Raman and infrared", "gruneisen_parameter": 0.43, "slope_cm-1_per_GPa": 4.6, "kinetic_energy_and_motion": "O 72%, Si 28%; stretches Si–O"}, {"frequency_cm-1": 1010, "symmetry": "B", "allowed_in": "Raman and infrared", "gruneisen_parameter": -0.03, "slope_cm-1_per_GPa": -0.3, "kinetic_energy_and_motion": "O 84%, Si 15%; stretches Si–O"}, {"frequency_cm-1": 1018, "symmetry": "A", "allowed_in": "Raman and infrared", "gruneisen_parameter": 0.65, "slope_cm-1_per_GPa": 7.0, "kinetic_energy_and_motion": "O 55%, Si 45%; stretches Si–O"}, {"frequency_cm-1": 1024, "symmetry": "B", "allowed_in": "Raman and infrared", "gruneisen_parameter": 0.68, "slope_cm-1_per_GPa": 7.3, "kinetic_energy_and_motion": "O 57%, Si 43%; stretches Si–O"}, {"frequency_cm-1": 1047, "symmetry": "B", "allowed_in": "Raman and infrared", "gruneisen_parameter": 0.52, "slope_cm-1_per_GPa": 5.8, "kinetic_energy_and_motion": "O 58%, Si 42%; stretches Si–O"}, {"frequency_cm-1": 1056, "symmetry": "A", "allowed_in": "Raman and infrared", "gruneisen_parameter": 0.56, "slope_cm-1_per_GPa": 6.3, "kinetic_energy_and_motion": "O 59%, Si 41%; stretches Si–O"}], "bulk_modulus_GPa": 95, "percent_change_of_axes_for_1_percent_of_volume": {"a": 0.35, "b": 0.42, "c": 0.4}}, "structure": {"cell": {"a": 9.721, "b": 8.889, "c": 5.247, "beta": 107.2}, "sites": [["Ca", "2a", 0, 0.0005, 0], ["Mg", "2a", 0, 0.6086, 0], ["Mg", "2b", 0, 0.447, 0.5], ["Mg", "2b", 0, 0.7966, 0.5], ["Si", "4c", 0.2068, 0.2908, 1.0033], ["Si", "4c", 0.2103, 0.1064, 0.5109], ["O", "4c", 0.1157, 0.6105, 0.3944], ["O", "4c", 0.1199, 0.7896, 0.8969], ["O", "4c", 0.1231, 0.4432, 0.8887], ["O", "4c", 0.1388, 0.9467, 0.4226], ["O", "4c", 0.1476, 0.2179, 0.2443], ["O", "4c", 0.1495, 0.1699, 0.7521]], "relaxed_in": "r²SCAN", "starting_structure": "a calculated one from the Materials Project"}, "ground_state": {"method": "r²SCAN", "program": "dft", "energy_above_hull_meV_per_atom": 16, "magnetic_order": "none"}, "notes_on_the_results": {"notes": ["The line at 119 cm⁻¹ moves too unevenly on the two sides to have a single slope. Squeezing and stretching give Grüneisen parameters of 3.26 and 1.62. Any other figure for such a line is the mean of the two sides', and counts as no value.", "A separate calculation of its harmonic spectrum, by frozen waves, found no imaginary mode at its own wavevectors."]}, "run_times": {"this_property": ["r²SCAN relaxation in a fixed cell, 7 runs (20 atoms, 175 k-points): from 22 s (3 steps) to 41 s (5 steps) on 16 vCPUs (AMD EPYC), summing to 3.6 min.", "r²SCAN DFPT Γ-point phonons with their ground state, 3 runs (20 atoms, 45 k-points): 43 to 50 s each on 16 vCPUs (Intel Xeon), summing to 2.3 min.", "Together these used 95 vCPU-minutes."]}}